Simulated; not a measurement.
{"material": "amorphous CaMgSi₂O₆", "defect": "Cu in place of Mg", "method": "These results are calculated by density functional theory, in the hybrid HSE06 unless a key names another functional. The film is modelled by 6 periodic cells, with no surface, which were chosen from 8 for a low energy, a wide gap and few dangling bonds. First the learned potential PET-MAD-S 1.6 quenched them from the melt at about 70 K/ps, with springs to keep hot anions from pairing. r²SCAN then aged each by keeping whichever of over 100 local disturbances lowered it, and r²SCAN+rVV10 relaxed it to zero stress. Plain r²SCAN then relaxed its atoms once more. Each site is a random Mg atom of a cell. The film only relaxes about the defect, and isn't melted or annealed with it, so an impurity that was there during growth may be bonded otherwise. Our plane-wave PAW DFT code relaxed each charge at fixed volume and spin, first in r²SCAN (500 eV) from distorted starts and from the neighbouring charges' structures, and then in HSE06 (450 eV) from the best of those, at the k-point (¼, ¼, ¼), with Γ too for the band edges. Spin–orbit coupling and zero-point motion are left out. Charged cells have Kumagai and Oba's correction, and vertical levels that of Gake et al., both in our own code, with the film's dielectric constants from perturbation theory in r²SCAN, at Γ in one to three of its cells.", "known_error": "In our tests, mostly on vacancies, H and main-group guests in oxides and nitrides, a site's thermodynamic level in HSE06 moved by 0.05 eV in VASP at the same structures (root mean square), by 0.2 in a cell four times as large, and by 0.2 with 60% more starts, which moved a mean of six sites by 0.1. Most hardly moved, and a few by 1 eV or more. Those starts moved HSE06's vertical levels by 0.4 eV, and formation energies in both HSE06 and r²SCAN by 0.2, apart from two sites in Si₃N₄. Where we compared them, HSE06's gaps of such cells lay from about 1.5 eV under measured ones (SiO₂ and AlN) to about 1 over (Nb₂O₅), so whether a level near an edge is in a real film's gap isn't settled.", "check_against_measurements": "In HSE06, eleven vertical levels in amorphous oxides were 0.9 eV from measured absorption, photoemission and detrapping energies (root mean square), which misses our bar of 0.6, though an absorption also has the attraction that these leave out. The error in a change was 1.2 eV, against 2.1 for predicting none. HSE06's thermodynamic levels in two silicate glasses failed against redox potentials in melts: under 80% of pairs were in order, and changes were worse than predicting none. A melt compensates each charge and these cells don't, and the errors follow the defect's charge, by about 1 eV for each unit.", "warnings": ["Some of these results are doubtful; see the notes after them."], "definitions": "A level is the Fermi level at which two relaxed charges are equal in energy, whatever barrier lies between them. A vertical level keeps the atoms of its first charge, and has no attraction between electron and hole. Each method's edges are its own highest filled and lowest empty levels of the same cell with nothing added. They can be tail states, and they and the film's own traps can lie on the miscoordinated atoms that a fast quench leaves. U is the level at which a charge gains an electron less that at which it loses one. It is given only at sites where every carrier is on or beside the defect, and the spin on the Cu changes in both steps with no bond between anions made or broken, so its mean needn't be the difference of the mean levels. A carrier counts as spread if under about half of it lies in a sphere of 15 atoms' volume. So small a cell can't hold a shallow, hydrogen-like state. A state with no unpaired electron is spin-restricted. Each method has its own state of each charge, which is the lowest that it found, except that one with a spread carrier has to be 0.7 eV lower to count, and one with a carrier trapped elsewhere 0.5 eV. Charges that weren't tried can be lower, as the film itself can trap further carriers. A bond is any contact within 0.45 Å of the covalent radii's sum that no third atom bridges at over 80°. Formation energies have the Fermi level at the method's own valence edge, and exchange atoms with fcc Cu and hcp Mg. They leave out what the glass itself gained, where undoing the defect shows a gain. If the Cu held all the change, its formal valence would be the charge plus 2. An atom's spin or share is that in its Voronoi cell.", "charges_tried": ["+1", "0", "−1"], "site": "3 of 6", "place_angstrom": [2.21, 0.41, 3.01], "bonds_of_the_Mg_that_was_there_in_r2scan": "O at 1.94, O at 1.94, O at 1.96, O at 1.98 Å", "the_host_cells_atoms_by_number_of_bonds_in_r2scan": {"Ca": {"5": 4, "6": 6, "7": 1}, "Mg": {"4": 4, "5": 7}, "O": {"2": 11, "3": 40, "4": 15}, "Si": {"4": 22}}, "structure_before_relaxing_made_from_the_r2scan_host": {"lattice_angstrom": [[11.622, -0.359, -0.259], [-0.357, 11.335, -0.173], [-0.255, -0.173, 10.969]], "positions_angstrom": {"Ca1": [0.54, 7.76, 4.65], "Ca2": [9.07, 4.69, 5.91], "Ca3": [0.15, 11.12, 7.17], "Ca4": [4.3, 0.24, 0.32], "Ca5": [9.19, 4.87, 10.16], "Ca6": [8.46, -0.28, 8.36], "Ca7": [4.48, 10.67, 4.6], "Ca8": [3.11, 3.06, 8.64], "Ca9": [10.81, -0.3, 0.75], "Ca10": [5.6, 4.56, 5.82], "Ca11": [0.74, 7.85, 9.9], "Mg12": [6.92, 0.76, 2.36], "Mg13": [5.61, 5.3, 9.33], "Mg14": [6.71, 1.48, 6.3], "Mg15": [8.2, 2.19, -0.37], "Mg16": [2.8, 6.15, 7.82], "Mg17": [4.06, 7.84, -0.07], "Mg18": [9.56, 5.81, 2.97], "Mg19": [0.84, 6.33, 1.65], "Mg20": [8.25, 8.62, 2.65], "Mg21": [2.16, 2.06, 5.85], "O22": [10.85, 8.98, -0.15], "O23": [5.67, 7.03, 10.52], "O24": [8.73, 8.21, 6.89], "O25": [3.08, 7.79, 9.02], "O26": [7.26, 6.12, 6.03], "O27": [7.15, 4.01, 9.67], "O28": [8.58, 4.17, 3.78], "O29": [4.02, 3.49, 3.07], "O30": [1.01, 3.69, 1.82], "O31": [4.77, 8.19, 4.62], "O32": [6.48, -0.25, 0.69], "O33": [8.57, 9.26, 4.53], "O34": [7.12, 1.59, 8.7], "O35": [5.03, 1.04, 2.61], "O36": [-0.03, 4.59, 6.42], "O37": [8.9, 4.76, 1.36], "O38": [9.87, 7.63, 2.1], "O39": [11.11, 6.45, 0.07], "O40": [5.65, 2.38, 4.85], "O41": [10.99, 9.04, 5.62], "O42": [4.47, 6.4, 6.77], "O43": [5.17, 0.35, 6.9], "O44": [8.03, 2.24, 1.68], "O45": [9.67, 2.65, 9.95], "O46": [8.4, 9.96, 1.32], "O47": [2.32, 6.38, 0.35], "O48": [0.21, 3.33, 8.71], "O49": [1.51, 3.92, 4.4], "O50": [1.51, 7.89, 2.59], "O51": [1.84, 6.33, 5.78], "O52": [4.87, 5.84, 3.53], "O53": [2.81, 10.09, 3.13], "O54": [8.15, 0.1, 6.23], "O55": [9.63, 0.35, 4.06], "O56": [10.62, 0.55, 8.44], "O57": [4.43, 5.06, 0.99], "O58": [2.76, 9.29, 0.54], "O59": [6.45, 4.13, 2.27], "O60": [4.18, 7.98, 2.1], "O61": [7.07, -0.4, 3.93], "O62": [10.91, 2.46, 3.39], "O63": [8.41, 7.16, 10.77], "O64": [4.31, 1.4, 9.43], "O65": [8.61, 0.13, 10.57], "O66": [7.11, 9.23, 9.81], "O67": [0.49, 1.91, -0.14], "O68": [1.22, 9.38, 8.18], "O69": [0.41, 1.23, 5.52], "O70": [3.24, 1.35, 4.42], "O71": [2.52, 1.4, 1.35], "O72": [3.43, 8.89, 6.63], "O73": [-0.14, 5.52, 3.2], "O74": [3.64, 5.17, 9.47], "O75": [3.63, 10.36, 8.76], "O76": [2.55, 3.91, 6.66], "O77": [2.66, 0.96, 7.46], "O78": [0.99, 5.87, 8.55], "O79": [9.98, 4.96, 8.04], "O80": [2.27, 3.46, 10.8], "O81": [7.18, 6.83, 8.55], "O82": [0.27, 0.48, 2.98], "O83": [6.72, 7.58, 2.8], "O84": [6.11, 8.46, 6.8], "O85": [5.3, 3.73, 7.98], "O86": [9.81, 6.86, 4.77], "O87": [7.49, 3.29, 6.84], "Si88": [4.68, 7.89, 6.23], "Si89": [4.12, 0.47, 8.12], "Si90": [8.08, 10.86, 4.6], "Si91": [6.8, 3.13, 8.32], "Si92": [7.06, 7.61, 9.99], "Si93": [11.14, 0.91, 3.92], "Si94": [-0.14, 4.84, 8.08], "Si95": [2.72, 8.84, 2.12], "Si96": [10.9, 1.89, 9.28], "Si97": [2.79, 9.11, 8.15], "Si98": [9.58, 8.3, 5.47], "Si99": [7.32, 7.36, 7.0], "Si100": [10.15, 7.7, 0.5], "Si101": [3.21, 5.12, -0.06], "Si102": [1.65, 2.6, 0.78], "Si103": [4.53, 2.08, 3.73], "Si104": [0.33, 3.98, 3.28], "Si105": [5.23, 7.41, 3.24], "Si106": [8.06, 3.76, 2.3], "Si107": [7.54, 10.51, 0.08], "Si108": [4.97, 4.62, 2.44], "Si109": [1.49, 4.78, 5.79], "Cu110": [2.21, 0.41, 3.01]}}, "gap_in_hse06_ev": 5.66, "gap_in_r2scan_ev": 4.54, "levels": [{"charges": "+1/0", "above_valence_edge_in_hse06_ev": -0.07, "below_conduction_edge_in_hse06_ev": 5.73, "above_valence_edge_in_r2scan_ev": -0.16, "notes_on_hse06": ["Here it lies below the valence edge, so charge +1 is at best metastable."]}, {"charges": "0/−1", "above_valence_edge_in_hse06_ev": 3.09, "below_conduction_edge_in_hse06_ev": 2.57, "above_valence_edge_in_r2scan_ev": 2.15}], "vertical_levels": [{"from_charge": "+1", "to_charge": "0", "above_valence_edge_in_hse06_ev": 1.11, "below_conduction_edge_in_hse06_ev": 4.55}, {"from_charge": "0", "to_charge": "−1", "above_valence_edge_in_hse06_ev": 4.46, "below_conduction_edge_in_hse06_ev": 1.2}, {"from_charge": "−1", "to_charge": "0", "above_valence_edge_in_hse06_ev": 1.4, "below_conduction_edge_in_hse06_ev": 4.26}], "u_by_charge_in_hse06_ev": {"0": 3.15}, "states_in_hse06": [{"charge": "+1", "unpaired_electrons": 2, "carriers": "on or beside the defect", "formation_energy_in_r2scan_ev": 5.25, "correction_included_in_hse06_ev": 0.29, "bonds_of_the_added_Cu": "O at 1.85, O at 1.85, O at 1.87, O at 1.91 Å", "atoms_with_most_spin": [{"atom": "Cu110", "spin": 1.05}, {"atom": "O70", "spin": 0.24, "from_the_added_atom_angstrom": 1.9, "bonds": "Si at 1.68, Cu at 1.91, Mg at 1.98, Ca at 2.65 Å"}, {"atom": "O82", "spin": 0.21, "from_the_added_atom_angstrom": 1.8, "bonds": "Si at 1.66, Cu at 1.85, Ca at 2.36 Å"}, {"atom": "O71", "spin": 0.2, "from_the_added_atom_angstrom": 1.9, "bonds": "Si at 1.62, Cu at 1.87, Ca at 2.47 Å"}], "other_minima": [{"uncorrected_energy_over_this_in_hse06_ev": 0.41, "unpaired_electrons": 0}], "unpaired_electrons_tried_in_either_method": [0, 2], "starts": {"HSE06": 2, "r²SCAN": 16}, "largest_force_ev_per_angstrom": 0.029, "relaxed_positions_of_atoms_that_moved_over_0.15_angstrom": {"O40": [5.51, 2.32, 4.89]}}, {"charge": "0", "unpaired_electrons": 1, "carriers": "on or beside the defect", "lowest_of_the_charges_tried_at_fermi_levels": "below 3.09 eV", "formation_energy_in_r2scan_ev": 5.09, "bonds_of_the_added_Cu": "O at 1.93, O at 1.93, O at 1.96, O at 2.00 Å", "atoms_with_most_spin": [{"atom": "Cu110", "spin": 0.81}], "unpaired_electrons_tried_in_either_method": [1], "starts": {"HSE06": 1, "r²SCAN": 9}, "largest_force_ev_per_angstrom": 0.041}, {"charge": "−1", "unpaired_electrons": 0, "carriers": "on or beside the defect", "lowest_of_the_charges_tried_at_fermi_levels": "above 3.09 eV", "formation_energy_in_r2scan_ev": 7.23, "correction_included_in_hse06_ev": 0.21, "bonds_of_the_added_Cu": "O at 1.87, O at 1.89 Å", "unpaired_electrons_tried_in_either_method": [0, 2], "starts": {"HSE06": 1, "r²SCAN": 13}, "largest_force_ev_per_angstrom": 0.022, "relaxed_positions_of_atoms_that_moved_over_0.15_angstrom": {"Ca4": [4.26, 0.28, 0.5], "O53": [2.96, 10.01, 3.14], "O55": [9.58, 0.47, 4.19], "O70": [3.37, 1.29, 4.54], "O82": [0.1, 0.5, 2.99], "Cu110": [1.85, -0.15, 3.16]}}], "notes_on_the_results": {"warnings": ["HSE06 often shares a hole between two O in silica, as at five of our six sites of Al there, where spin resonance finds it on one."]}}